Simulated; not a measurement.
{"formula": "ZrCo4Pd", "space_group": "F-43m", "property": "magnetic moments under pressure", "method": {"name": "r²SCAN, from cells of slightly less and more volume with the shape and atoms relaxed, at 0 K", "program": "dft", "known_error": "In our tests of r²SCAN on three strongly magnetic metals, the net moment's fall with pressure was within 12% of the measured one in two of them, but three times too small in YFe₂, and in 29 crystals whose d ln m/d ln V was 1 or more, another meta-GGA found no magnetic order in half, and typically differed by a factor of two in the rest."}, "notes": ["The remaining notes are on the crystal's structure and ground state.", "r²SCAN puts the magnetic metals Cr, Fe and Co too low in energy beside many of their compounds, so one that has been made can seem unstable, most of all where that element is among its competing phases.", "r²SCAN can give a metal moments that are too large, or that the real one lacks, and can choose the wrong order."], "values": {"log_moment_slope_with_log_volume": 0.76, "hydrostatic_bulk_modulus_GPa": 187}, "structure": {"cell": {"a": 6.803}, "sites": [["Zr", "4a", 0, 0, 0], ["Co", "16e", 0.6252, 0.6252, 0.6252], ["Pd", "4c", 0.25, 0.25, 0.25]], "relaxed_in": "r²SCAN", "starting_structure": "a calculated one from the Alexandria database"}, "ground_state": {"method": "r²SCAN", "program": "dft", "energy_above_hull_meV_per_atom": 64, "magnetic_order": "ferromagnetic"}, "notes_on_the_results": {"notes": ["With 2% less and more volume (steps of 0.02 in ln V), and the shape and atoms relaxed, in the same magnetic order, the pressure changes by +3.91 and −3.57 GPa, which is a bulk modulus of 187 GPa.", "The integral of the spin density's size, which is 1.46 μB per atom, changes by −1.55% when squeezed and by +1.48% when stretched, so d ln m/d ln V is 0.76. The net moment changes by −0.056 and +0.049 μB per formula unit."]}, "run_times": {"this_property": ["r²SCAN relaxation in a fixed cell, 3 runs (6 atoms, 10×10×10 k-mesh, spin-polarised): from 5 s (1 step) to 13 s (3 steps) on 16 vCPUs, summing to 25 s."]}}